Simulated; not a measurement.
{"formula": "Y4CoSn8", "space_group": "Pmm2", "property": "electric field gradients and quadrupole couplings", "method": {"name": "r²SCAN", "program": "dft", "known_error": "In our tests on 74 crystals, none a known magnet or with a U, 83 quadrupole couplings lay typically 10% from the measured ones, but small ones can be far off, and in four salts with nearly degenerate d orbitals Fe's Mössbauer splittings were mostly 1.6 to 3 times too large."}, "notes": ["The gradients are for atoms at rest. Vzz is the tensor's principal value of largest size. A coupling is the size of eQVzz/h, for the isotope's tabulated quadrupole moment Q (Stone, IAEA, INDC(NDS)-0833, 2021). A site's number counts its element's sites in the structure's order.", "Spin–orbit coupling is left out, which can move the gradients at and beside Sn. In our tests it moved some heavy elements' by next to nothing, and Bi's in Bi₂Se₃ by over half.", "The gradients are those of the magnetic state, whose order, uneven filling of the orbitals or slight distortion can give a site a gradient or an asymmetry that the structure's symmetry forbids. Where it makes a site's atoms differ, the largest is given. An NQR line leaves out the hyperfine field of that order, which would split it.", "The remaining notes are on the crystal's structure and ground state.", "r²SCAN puts the magnetic metals Cr, Fe and Co too low in energy beside many of their compounds, so one that has been made can seem unstable, most of all where that element is among its competing phases.", "r²SCAN can give a metal moments that are too large, or that the real one lacks, and can choose the wrong order."], "caution": "Some of these results are doubtful; see the notes after them.", "structure": {"cell": {"a": 4.373, "b": 4.412, "c": 16.824}, "sites": [["Y", "1a", 0, 0, 0], ["Y", "1b", 0, 0.5, 0.4954], ["Y", "1c", 0.5, 0, 0.2004], ["Y", "1d", 0.5, 0.5, 0.7053], ["Co", "1a", 0, 0, 0.7913], ["Sn", "1a", 0, 0, 0.3486], ["Sn", "1a", 0, 0, 0.646], ["Sn", "1b", 0, 0.5, 0.1619], ["Sn", "1b", 0, 0.5, 0.8607], ["Sn", "1c", 0.5, 0, 0.5302], ["Sn", "1c", 0.5, 0, 0.8608], ["Sn", "1d", 0.5, 0.5, 0.0416], ["Sn", "1d", 0.5, 0.5, 0.346]], "relaxed_in": "r²SCAN", "starting_structure": "a calculated one from the Alexandria database"}, "values": {"sites": {"Y1": {"Vzz_1e21_V_per_m2": 0.83, "asymmetry": 1.0}, "Y2": {"Vzz_1e21_V_per_m2": 0.72, "asymmetry": 0.28}, "Y3": {"Vzz_1e21_V_per_m2": 0.59, "asymmetry": 0.62}, "Y4": {"Vzz_1e21_V_per_m2": 1.29, "asymmetry": 0.46}, "Co": {"Vzz_1e21_V_per_m2": -2.14, "asymmetry": 0.7, "Vzz_axis": "along c (towards a neighbouring Sn)", "isotope": "59Co", "quadrupole_coupling_size_MHz": 21.8, "highest_NQR_line_MHz": 4.42}, "Sn1": {"Vzz_1e21_V_per_m2": -14.1, "asymmetry": 0.08}, "Sn2": {"Vzz_1e21_V_per_m2": 6.71, "asymmetry": 0.33}, "Sn3": {"Vzz_1e21_V_per_m2": 18.8, "asymmetry": 0.83}, "Sn4": {"Vzz_1e21_V_per_m2": 24.2, "asymmetry": 0.18}, "Sn5": {"Vzz_1e21_V_per_m2": -18.0, "asymmetry": 1.0}, "Sn6": {"Vzz_1e21_V_per_m2": 25.8, "asymmetry": 0.07}, "Sn7": {"Vzz_1e21_V_per_m2": 16.9, "asymmetry": 0.8}, "Sn8": {"Vzz_1e21_V_per_m2": -16.3, "asymmetry": 0.01}}}, "ground_state": {"method": "r²SCAN", "program": "dft", "energy_above_hull_meV_per_atom": 27, "magnetic_order": "antiferromagnetic"}, "notes_on_the_results": {"notes": ["At Co, a coarser mesh of k-points changes the gradient by 10%.", "By Löwdin's projections, Co's d orbitals hold 8.08 electrons, and dxy + dx²−y² − (dxz + dyz)/2 − dz² is −0.10, with z along the axis of Vzz. These counts move charge from anions to cations, so they compare only between sites with like neighbours, and to about 0.03 electron. A positive imbalance makes Vzz more positive, but uneven p orbitals, which aren't counted, often outweigh it.", "At Y1, Y2, Y3, Y4, Sn1, Sn2, Sn3, Sn4, Sn5, Sn6, Sn7 and Sn8, a coarser mesh of k-points may change the gradient by up to a quarter, or by 0.04 × 10²¹ V/m² where it is small.", "Where the asymmetry is near 1, Vzz's sign and axis say little."]}, "run_times": {"this_property": ["r²SCAN single point with electric field gradients, 2 runs (26 atoms, spin-polarised): 69 s (80 k-points) and 1.8 min (144 k-points) on 16 vCPUs (AMD EPYC).", "r²SCAN single point (26 atoms, 128 k-points, spin-polarised): 2.8 min on 16 vCPUs (AMD EPYC).", "Together these used 91 vCPU-minutes."]}}